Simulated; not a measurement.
{"formula": "MgHgI2", "space_group": "R-3m", "property": "Bader charges", "method": {"name": "r²SCAN+rVV10, with Bader's analysis of the density", "program": "our DFT code", "known_error": "In our tests on over 100 crystals, our DFT code's and VASP's mean charges of an element differed by 0.01 e in the median, and by about 0.3 e at most, in perchlorates, where our DFT code's match a calculation with all the electrons."}, "notes": ["A Bader charge is not an oxidation state: in a salt it's usually smaller, and in an alloy it also counts how the atoms share the space.", "Our own script averages the atoms' charges, and gives any maximum of the density on a bond between two like atoms of a non-metal or metalloid to those atoms.", "The values leave out spin–orbit coupling.", "The remaining notes are on the crystal's structure and ground state.", "The gap of a halide in r²SCAN+rVV10 is typically 25 to 35% too narrow, by our tests."], "caution": "The crystal's structure or ground state is in some doubt; see the notes after the results.", "values": {"mean_charges_e": {"Mg": 1.68, "Hg": -0.01, "I": -0.83}, "mean_basin_volumes_Å3": {"Mg": 6.4, "Hg": 50.8, "I": 48.4}}, "structure": {"cell": {"a": 4.091, "c": 33.206}, "sites": [["Mg", "3a", 0, 0, 0], ["Hg", "3b", 0, 0, 0.5], ["I", "6c", 0, 0, 0.3843]], "relaxed_in": "r²SCAN+rVV10", "starting_structure": "a calculated one from the Alexandria database"}, "ground_state": {"method": "r²SCAN+rVV10", "program": "our DFT code", "energy_above_hull_meV_per_atom": 129, "magnetic_order": "none"}, "notes_on_the_results": {"notes": ["The basins leave out 4% of the cell, where the density is under 0.001 electrons per bohr³.", "The remaining notes are on the crystal's structure and ground state.", "The crystal's strongest bonds, judged by their lengths, formed layers before its relaxation, and now form a three-dimensional network."]}, "run_times": {"this_property": ["Our DFT code, r²SCAN+rVV10 single point with Bader charges (4 atoms, 338 k-points): 7 s on 4 vCPUs (AMD EPYC)."]}}